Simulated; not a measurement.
{"film": "amorphous In–Ga–Zn oxide (In:Ga:Zn = 2:3:1)", "defect": "one added H", "method": "Plane-wave PAW DFT in VASP 6.6.1, with the potentials In_d, Ga_d_GW, Zn, O and H, at 450 eV, in a periodic amorphous cell of about 72 metal atoms, made self-consistent at the one k-point (¼, ¼, ¼). Each run begins with a rough one in PBEsol, which in a charged cell gives a BRMIX warning, as it starts from neutral atoms. Every run is a single point at a structure that r²SCAN relaxed in our DFT code, in a cell that a learned potential had quenched. A defect's structure is a minimum from a search about one site. It needn't be the lowest there, nor its charge the stable one. The cell has one defect for about 100 O, and a uniform background cancels any charge. Its O are matched to the perfect film's by the least movement, which also names any vacant site, and a distance from the defect is from the nearest of that site and its H. r²SCAN and LAK are meta-GGAs, and HSE06 is a screened hybrid. A quadrupole coupling, as NMR sees it, is C_Q = eQV_zz/h, where V_zz is the largest principal value in size of the electric field gradient at the nucleus, with the atoms at rest and no spin. η is that tensor's asymmetry, from 0 to 1, and near 1 the sign of C_Q means little. Q is 2.85783 for ²H, −25.58 for ¹⁷O, 772 for ¹¹⁵In, 107 for ⁷¹Ga and 122 for ⁶⁷Zn, in mb (Pyykkö, Mol. Phys. 116, 1328, 2018), the last good to 8%. The cores are frozen, so their polarisation is left out. The atoms described are any H, any hydroxyl's O, the nearest metal to any H on metal and, where electrons are trapped, the nearby metal or pair of metals whose spheres gain most s electrons in r²SCAN. Beside an H, those must also match the metals that hold the electrons in our DFT code. If that leaves no O or no metal, the most changed one is added, which is that within 4 Å whose 1s level the defect moves most, up or down. In, Ga and Zn count as bonded to O within 2.65, 2.35 and 2.5 Å, and to H within 2.45, 2.2 and 2.25, and H to O within 1.3.", "film's_making": "The film is modelled by 8 cubic, periodic and stoichiometric cells of 174 atoms, with no surface and no hydrogen of their own. A learned potential cooled each from a melt, at 10 K/ps from 1,900 to 700 K, at no pressure. r²SCAN relaxed the cells to zero pressure, though a cube keeps a shear stress of about 1 GPa, and aged them: it put a vacancy (neutral, and +2) or a proton at each O, or a hydride beside each metal atom, relaxed, undid that and relaxed again, and kept any form that was over 0.04 eV lower with no O–O or metal–metal bond. A wider search can still find lower ones. A sputtered or ALD film isn't made so, and its structure may differ.", "known_errors": "Against PySCF's r²SCAN with all electrons in 11 small molecules, the gradients at In, Ga and Zn were on average 10 to 12% too small with the usual potentials, and 2 to 4% with semicore ones, which free the next s and p shells. With either they were about 4% too small at O, and 3% too large at H. In four cells of amorphous InGaZnO₄, semicore potentials raised In's by 10%, Ga's by 9% and Zn's by 4%. No value here is corrected for that. In five defects' cells with the usual potentials, a cutoff of 600 eV or four k-points moved an element's in r²SCAN by under 1% on average. No larger cell was tried, and no second code has repeated a film.", "lab_check": "Against seven measured couplings of Zn, Ga and O in crystalline oxides and hydroxides, r²SCAN's median miss was 20%, which misses our bar of 15%, LAK's 20% and HSE06's 18%. r²SCAN's were 20 to 26% too small at three Ga, 43% at the one Zn, and up to 17% too large at three O. With semicore potentials, which we tried afterwards, its median miss was 18%. We found none at In or H, or in a film.", "series": "Quadrupole couplings: added H atoms in amorphous In–Ga–Zn oxide (In:Ga:Zn = 2:3:1)", "cell": {"name": "cell 6, site 116", "atoms_with_no_defect": "In24 Ga36 Zn12 O102", "side_Å": 13.13, "film's_density_g/cm³": 5.81}, "charge": "+1", "hydrogen_is": "a hydroxyl", "atoms_within_4_Å_of_the_defect_or_described_below,_by_their_numbers_in_this_cell,_xyz_in_Å": "H 174: 0.00 0.00 0.00; O 155: 0.08 -0.59 0.77; O 89: 0.18 -0.32 -1.99; Ga 58: 0.59 -2.07 -1.50; In 11: 2.21 -0.98 1.10; In 15: -1.65 -1.98 0.66; O 132: -2.42 -1.21 -1.25; O 118: 3.07 0.48 -0.18; Zn 71: -1.68 -0.24 -2.71; O 134: 2.22 -2.24 -0.63; O 102: 1.61 2.65 0.89; Ga 52: 0.90 1.97 2.41; O 127: 1.64 0.29 2.87; O 130: -0.34 -3.29 -0.37; O 167: -2.63 -0.80 2.02; O 116: -0.89 2.11 2.59; Ga 43: -1.92 0.63 2.93; Ga 38: 1.28 0.22 -3.34; O 135: -0.85 3.37 -1.68; Ga 50: 3.31 2.19 0.37", "about_this_form": ["The film doesn't go back once this defect is undone, so its changes include a lasting rearrangement."], "nuclei": [{"nucleus": "²H of atom 174", "is": "a hydroxyl's H", "neighbours_(and_how_many_O_each_metal_has)": "nearest O at 0.974 and 2.02 Å; its O has In at 2.20 Å (6 O), In at 2.22 Å (6 O)", "C_Q_MHz": {"r²SCAN": 0.273, "LAK": 0.273, "HSE06": 0.275}, "η": {"r²SCAN": 0.06, "LAK": 0.06, "HSE06": 0.06}}, {"nucleus": "¹⁷O of atom 155", "is": "a hydroxyl's O", "neighbours_(and_how_many_O_each_metal_has)": "In at 2.20 Å (6 O), In at 2.22 Å (6 O); H at 0.974 Å", "from_the_defect_Å": 0.97, "in_the_perfect_film": "Ga at 1.84 Å (4 O), In at 2.20 Å (6 O), In at 2.21 Å (5 O)", "moved_from_there_Å": 0.16, "in_the_perfect_film_in_r²SCAN": {"C_Q_MHz": 5.59, "η": 0.58}, "C_Q_MHz": {"r²SCAN": -5.95, "LAK": -6.23, "HSE06": -5.9}, "η": {"r²SCAN": 0.91, "LAK": 0.81, "HSE06": 0.95}}, {"nucleus": "⁷¹Ga of atom 52", "is": "the most changed metal within 4 Å", "neighbours": "O at 1.80, 1.81, 1.89 and 1.90 Å; nearest metal Ga at 3.02 Å", "from_the_defect_Å": 3.24, "in_the_perfect_film": "O at 1.82, 1.83, 1.84 and 1.97 Å; nearest metal In at 2.95 Å", "moved_from_there_Å": 1.27, "in_the_perfect_film_in_r²SCAN": {"C_Q_MHz": 26.3, "η": 0.33}, "C_Q_MHz": {"r²SCAN": 22.6, "LAK": 22.7, "HSE06": 23.6}, "η": {"r²SCAN": 0.66, "LAK": 0.66, "HSE06": 0.67}}], "other_atoms_within_4_Å": {"columns": "the atom (and its neighbours), its distance from the defect in Å, C_Q in MHz in the perfect film in r²SCAN, the same here in r²SCAN, LAK and HSE06, and η here in r²SCAN", "rows": ["O 89 (Ga2Zn) 2.02 4.57 3.77 3.54 3.88 0.73", "Ga 58 (4 O) 2.63 15.0 15.9 15.8 16.3 0.80", "In 11 (6 O) 2.66 97 119 118 125 0.33", "In 15 (6 O, was 5 O) 2.66 -296 -278 -277 -293 0.81", "O 132 (In2Zn2) 2.98 -1.75 -1.78 -1.66 -1.89 0.49", "O 118 (In2Ga) 3.11 5.25 5.22 4.76 5.48 0.17", "Zn 71 (4 O) 3.20 29.6 28.7 29.1 -29.2 0.95", "O 134 (InGaZn) 3.21 -1.94 -2.28 -2.16 -2.39 0.90", "O 102 (Ga2Zn) 3.22 5.84 5.20 4.83 5.36 0.48", "O 127 (In2Ga2) 3.32 3.87 2.99 2.87 3.00 0.88", "O 130 (InGa2Zn, was InGaZn) 3.33 3.72 3.29 3.10 3.46 0.37", "O 167 (InGa2) 3.41 4.58 4.73 4.34 4.96 0.59", "O 116 (Ga2Zn) 3.45 5.54 5.74 5.30 5.95 0.60", "Ga 43 (4 O) 3.56 18.8 23.5 23.5 24.4 0.46", "Ga 38 (4 O) 3.59 10.5 11.4 11.3 11.9 0.67", "O 135 (InGa) 3.86 -6.37 -6.19 -5.71 -6.49 0.70", "Ga 50 (4 O) 3.99 -11.1 -11.7 -11.7 -12.2 0.22"]}, "run_times": ["r²SCAN ground state, with core levels and field gradients, in VASP, 2 runs (174 to 175 atoms): 508 to 623 s each on 16 vCPUs (Intel Xeon).", "LAK ground state, with core levels and field gradients, in VASP (175 atoms): 828 s on 16 vCPUs (AMD EPYC).", "HSE06 ground state, with core levels and field gradients, in VASP (175 atoms): 4,245 s on 16 vCPUs (AMD EPYC)."]}